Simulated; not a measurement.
{"formula": "BaSb2", "space_group": "Pc", "property": "Bader charges", "method": {"name": "r²SCAN+rVV10, with Bader's analysis of the density", "program": "our DFT code", "known_error": "In our tests on over 100 crystals, our DFT code's and VASP's mean charges of an element differed by 0.01 e in the median, and by about 0.3 e at most, in perchlorates, where our DFT code's match a calculation with all the electrons."}, "notes": ["Sites are numbered by element in the order of the structure's list, and are given only where an element's atoms differ by 0.05 e or more.", "A Bader charge is not an oxidation state: in a salt it's usually smaller, and in an alloy it also counts how the atoms share the space.", "Our own script averages the atoms' charges, and gives any maximum of the density on a bond between two like atoms of a non-metal or metalloid to those atoms.", "The values leave out spin–orbit coupling."], "caution": "The crystal's structure or ground state is in some doubt; see the notes after the results.", "values": {"mean_charges_e": {"Ba": 1.31, "Sb": -0.66}, "charges_of_unlike_sites_e": {"Sb1": -0.67, "Sb2": -0.62, "Sb3": -0.79, "Sb4": -0.57, "Sb5": -0.69, "Sb6": -0.6}, "mean_basin_volumes_Å3": {"Ba": 29.6, "Sb": 40.3}}, "structure": {"cell": {"a": 7.076, "b": 13.582, "c": 8.783, "beta": 128.5}, "sites": [["Ba", "2a", 0, 0.0705, 0], ["Ba", "2a", 0.305, 0.2165, 0.6606], ["Ba", "2a", 0.6082, 0.4301, 0.212], ["Sb", "2a", 0.0335, 0.3955, 0.7437], ["Sb", "2a", 0.1974, 0.4053, 0.3285], ["Sb", "2a", 0.4582, 0.0039, 0.9805], ["Sb", "2a", 0.6985, 0.1709, 0.5193], ["Sb", "2a", 0.737, 0.1684, 0.2057], ["Sb", "2a", 0.8619, 0.3327, 0.9495]], "relaxed_in": "r²SCAN+rVV10", "starting_structure": "a guess, made by putting other elements into another crystal's structure, and relaxing or resizing it with learned potentials"}, "ground_state": {"method": "r²SCAN+rVV10", "program": "our DFT code", "energy_above_hull_meV_per_atom": 48, "magnetic_order": "none"}, "notes_on_the_results": {"notes": ["The remaining notes are on the crystal's structure and ground state.", "The crystal lies 48 meV per atom above another structure of this formula, a measured one (COD 8100903) in space group P2_1/m.", "In r²SCAN+rVV10, a gap as narrow as this crystal's is often half the real one, or less."]}, "run_times": {"this_property": ["Our DFT code, r²SCAN+rVV10 single point with Bader charges (18 atoms, 72 k-points): 81 s on 16 vCPUs (Intel Xeon)."]}}